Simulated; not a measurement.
{"formula": "Ru3Al2B2", "space_group": "Cmmm", "property": "Bader charges", "method": {"name": "r²SCAN, with Bader's analysis of the density", "program": "our DFT code", "known_error": "In our tests on over 100 crystals, our DFT code's and VASP's mean charges of an element differed by 0.01 e in the median, and by about 0.3 e at most, in perchlorates, where our DFT code's match a calculation with all the electrons."}, "notes": ["Sites are numbered by element in the order of the structure's list, and are given only where an element's atoms differ by 0.05 e or more.", "A Bader charge is not an oxidation state: in a salt it's usually smaller, and in an alloy it also counts how the atoms share the space.", "Our own script averages the atoms' charges, and gives any maximum of the density on a bond between two like atoms of a non-metal or metalloid to those atoms.", "Electrons between the atoms, as in an electride, count as an atom's unless the density has a maximum there."], "values": {"mean_charges_e": {"Ru": -1.23, "Al": 2.13, "B": -0.28}, "charges_of_unlike_sites_e": {"Ru1": -2.55, "Ru2": -0.57}, "mean_basin_volumes_Å3": {"Ru": 18.0, "Al": 4.8, "B": 7.1}}, "structure": {"cell": {"a": 3.022, "b": 17.645, "c": 2.921}, "sites": [["Ru", "2a", 0, 0, 0], ["Ru", "4i", 0, 0.1749, 0], ["Al", "4j", 0, 0.4211, 0.5], ["B", "4j", 0, 0.2779, 0.5]], "relaxed_in": "r²SCAN", "starting_structure": "a calculated one from the Materials Project"}, "ground_state": {"method": "r²SCAN", "program": "our DFT code", "energy_above_hull_meV_per_atom": 81, "magnetic_order": "none"}, "run_times": {"this_property": ["Our DFT code, r²SCAN single point with Bader charges (7 atoms, 1,152 k-points): 19 s on 4 vCPUs (AMD EPYC)."]}}